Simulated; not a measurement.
{"material": "amorphous Ge₄₉Te₂₈Se₂₃", "nominal_atomic_percent": {"Ge": 49.0, "Se": 23.0, "Te": 28.0}, "how_its_cells_were_made": "A learned potential (a NEP) cooled 6 melts of about 100 atoms (starting temperature 1200 K) at 0.7 to 2.1 K/ps, under 0.3 GPa, and another, PET-MAD, annealed them. VASP, in r²SCAN+rVV10 without spin, then relaxed each glass's atoms and volume at 0 K. The melts were cooled under a load, which was chosen to bring six trial glasses near their measured densities. So fast a quench leaves more disorder than a real glass has, and the composition may really crystallise or unmix.", "cells": 6, "density": {"method": "The volume that VASP's r²SCAN+rVV10 gave after the learned potential's quench.", "known_error": "It was about 4% under the measured density in 32 chalcogenide glasses and films.", "g_per_cm3": 5.18}, "thermal_conductivity": {"method": "Calculated by the harmonic theory of Allen and Feldman, in r²SCAN+rVV10 without spin, by our plane-wave PAW DFT code. That relaxed each cell's atoms again at its volume, to 0.003 eV/Å, and found its force constants by perturbation theory, at 300 eV and Γ. They were interpolated to 4×4×4 wavevectors, with the long-ranged forces of the Born charges. Those forces are left out in cells 1, 2, 3, 4 and 5, where the filled and empty levels at that k-point, which may be a defect's, lie within 0.5 eV, and the levels there are smeared by 0.05 eV. A mode's diffusivity sums its couplings to the others by the heat flux, and we gave that sum's delta function a Gaussian's standard deviation of 0.36 to 0.37 meV, which is four spacings of the lower half of the modes. The modes have Bose–Einstein statistics, and the structure is frozen at every temperature. Anharmonicity, the long free paths of sound waves, any electrons' heat and a film's interfaces are left out.", "known_error": "It usually reads low, and it failed its check on changes. For about 35 chalcogenide glasses and films at room temperature, it gave a median of about 0.75 of the measured value, and 0.6 to 1.15 for eight in ten. Most bulk selenides read about 0.7, as did Ge₂Sb₂Te₅, the best-measured film, while one laboratory's films and two Te-rich glasses mostly read high. It followed the changes among bulk Ge–Ga–Se glasses, but among like tellurides it did worse than assuming none. Other temperatures are unchecked, and many such glasses soften or crystallise below 600 K.", "numerical_tests": "In tests on about ten chalcogenide cells, another k-point moved the value at 300 K by up to 4%, and the recommended 500 eV by about 1% at most. Leaving out the Born charges' forces lowered it by 2 to 6%. VASP's force constants, with our own sum, gave 7% more in one cell. Twice the atoms moved GeSe₂'s by −1 ± 3%.", "at_300_k_w_per_m_k": 0.183, "its_standard_error_over_the_cells": 0.005, "by_cell_at_300_k_w_per_m_k": {"1": 0.171, "2": 0.202, "3": 0.189, "4": 0.181, "5": 0.179, "6": 0.174}, "thermal_diffusivity_at_300_k_mm2_per_s": 0.131, "by_temperature_w_per_m_k": {"100 K": 0.166, "150 K": 0.176, "200 K": 0.18, "250 K": 0.182, "300 K": 0.183, "400 K": 0.184, "500 K": 0.184, "600 K": 0.185}}, "minimum_thermal_conductivity": {"method": "Cahill and Pohl's formula, for comparison, with the speeds of sound from Voigt's averages of VASP's r²SCAN+rVV10 elastic constants. For those a learned potential proposed how the ions follow a strain.", "known_error": "It reads high. For about 35 chalcogenides, the value at 300 K was a median 1.3 times the measured one, and 1.1 to 2.1 for eight in ten. Such cells' Young's moduli average about 14% under the measured ones, so the speeds are probably a little low.", "longitudinal_and_transverse_speeds_km_per_s": [2.68, 1.48], "at_300_k_w_per_m_k": 0.33, "at_high_temperature_w_per_m_k": 0.33}, "thermodynamics": {"method": "Our harmonic sums over the same r²SCAN+rVV10 modes of our DFT code, at constant volume.", "known_error": "They weren't checked against measurements. They leave out anharmonicity, expansion, the glass transition and the configurational entropy.", "heat_capacity_j_per_g_k": {"100 K": 0.208, "150 K": 0.241, "200 K": 0.256, "250 K": 0.264, "300 K": 0.268, "400 K": 0.273, "500 K": 0.275, "600 K": 0.276}, "vibrational_entropy_at_300_k_j_per_k_and_mole_of_atoms": 43.1, "zero_point_energy_mev_per_atom": 23.3}, "vibrations": {"method": "Our sums over the same harmonic r²SCAN+rVV10 modes and Allen–Feldman diffusivities of our DFT code, with the cells pooled. A participation ratio is 1 where all atoms share a mode's energy equally.", "known_error": "They weren't checked against measurements. In four cells of various glasses, VASP's wavenumbers agreed within about 5 cm⁻¹ (root mean square). So small a cell describes the lowest band poorly, and overstates a localised mode's participation ratio.", "columns": ["per cent of the modes", "their mean diffusivity in mm²/s", "per cent of the conductivity at 300 K", "their mean participation ratio at Γ", "per cent of the infrared intensity at Γ, by the Born charges of cell 6"], "by_wavenumber_per_cm": {"0 to 20": [1.5, 0.667, 8.0, 0.32, 0.1], "20 to 40": [8.2, 0.326, 21.0, 0.43, 2.6], "40 to 60": [12.3, 0.238, 23.1, 0.47, 4.7], "60 to 80": [13.2, 0.182, 18.9, 0.49, 6.9], "80 to 100": [11.0, 0.135, 11.5, 0.44, 6.7], "100 to 120": [6.9, 0.088, 4.7, 0.32, 7.2], "120 to 140": [6.0, 0.063, 2.9, 0.25, 9.5], "140 to 160": [7.0, 0.054, 2.9, 0.23, 15.3], "160 to 180": [7.8, 0.045, 2.6, 0.22, 15.4], "180 to 200": [7.3, 0.036, 2.0, 0.18, 10.2], "200 to 220": [6.3, 0.028, 1.3, 0.15, 9.9], "220 to 240": [5.0, 0.019, 0.7, 0.11, 6.0], "240 to 260": [3.7, 0.013, 0.3, 0.08, 3.9], "260 to 280": [2.4, 0.004, 0.1, 0.06, 1.3], "280 to 300": [1.2, 0.003, 0.0, 0.04, 0.6], "300 to 320": [0.1, 0.0, 0.0, 0.03, 0.0]}}, "notes_on_the_results": {"remarks": ["1 of the 6 melts showed Bragg peaks at first, and ended amorphous only when cooled again, faster."]}, "run_times": ["r²SCAN+rVV10 relaxation, perturbation theory and Allen–Feldman sums in our DFT code, 5 runs (100 atoms): 838 to 1,174 s each on 16 vCPUs (AMD EPYC).", "r²SCAN+rVV10 relaxation, perturbation theory with a field and Allen–Feldman sums in our DFT code (100 atoms): 985 s on 16 vCPUs (AMD EPYC)."]}